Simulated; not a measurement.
{"formula": "BaBeUN3", "space_group": "P2_1/m", "property": "Bader charges", "method": {"name": "r²SCAN, with Bader's analysis of the density", "program": "our DFT code", "known_error": "In our tests on over 100 crystals, our DFT code's and VASP's mean charges of an element differed by 0.01 e in the median, and by about 0.3 e at most, in perchlorates, where our DFT code's match a calculation with all the electrons."}, "notes": ["Sites are numbered by element in the order of the structure's list, and are given only where an element's atoms differ by 0.05 e or more.", "A Bader charge is not an oxidation state: in a salt it's usually smaller, and in an alloy it also counts how the atoms share the space.", "Our own script averages the atoms' charges, and gives any maximum of the density on a bond between two like atoms of a non-metal or metalloid to those atoms.", "The values leave out spin–orbit coupling.", "The remaining notes are on the crystal's structure and ground state.", "A partly filled 5f shell has several states in r²SCAN, and a calculation can end in one that is up to 0.1 eV per atom above the lowest, with another gap and another ranking of the magnetic orders. In our tests against measurement, r²SCAN bound U₂N₃ too strongly, by 0.12 to 0.15 eV per atom, though it had UN's formation energy right.", "The ground state's moments on uranium are the spins alone, without the orbital moments that spin–orbit coupling brings. The real moments on uranium, and their order, may be quite different, or they may vanish.", "r²SCAN puts the filled 5f levels of uranium too high and the empty ones too low, so the real gap may be much wider than r²SCAN's.", "With spin–orbit coupling a gap in r²SCAN is usually too narrow, so it needn't be nearer the real one than the gap without.", "r²SCAN can choose the wrong magnetic order, or give one to a crystal that really has none."], "structure": {"cell": {"a": 7.421, "b": 3.488, "c": 7.604, "beta": 107}, "sites": [["Ba", "2e", 0.2455, 0.25, 0.1996], ["Be", "2e", 0.6012, 0.25, 0.0664], ["U", "2e", 0.169, 0.25, 0.6745], ["N", "2e", 0.4659, 0.25, 0.8478], ["N", "2e", 0.8409, 0.25, 0.1371], ["N", "2e", 0.8551, 0.25, 0.5292]], "relaxed_in": "r²SCAN", "starting_structure": "a calculated one from the Alexandria database"}, "values": {"mean_charges_e": {"Ba": 1.44, "Be": 1.7, "U": 2.37, "N": -1.84}, "charges_of_unlike_sites_e": {"N1": -2.1, "N2": -1.83, "N3": -1.58}, "mean_basin_volumes_Å3": {"Ba": 25.4, "Be": 1.7, "U": 16.8, "N": 16.8}}, "ground_state": {"method": "r²SCAN", "program": "our DFT code", "energy_above_hull_meV_per_atom": 14, "magnetic_order": "antiferromagnetic"}, "run_times": {"this_property": ["Our DFT code, r²SCAN single point with Bader charges (24 atoms, 120 k-points, spin-polarised): 1.9 min on 16 vCPUs (Intel Xeon)."]}}